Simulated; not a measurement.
{"formula": "Ag4GaAl3", "space_group": "C2/m", "property": "plasma frequency and Fermi velocity", "method": {"name": "r²SCAN", "program": "The DFT code and BoltzTraP2 26.3.1", "known_error": "In our tests on 28 metals, its plasma frequencies missed the measured ones by 13% in the median and were mostly too high, most of all in the magnets Fe and FeSn, at 1.7 and 2.6 times the measured."}, "notes": ["BoltzTraP2 interpolated the bands from 9741 irreducible k-points. The sums over the Fermi surface are at 300 K, without spin–orbit coupling. The plasma frequency is Drude's, unscreened. All electrons are taken to have one mean free path λ, which isn't calculated. Correlations that make electrons heavier are left out."], "values": {"plasma_frequency_eV": 7.44, "rms_fermi_velocity_1e5_m_per_s": 10.6, "resistivity_times_mean_free_path_1e-16_ohm_m2": 9.78, "lowest_plasma_frequency_eV": 6.3, "highest_plasma_frequency_eV": 8.15, "resistivity_times_mean_free_path_along_best_axis_1e-16_ohm_m2": 8.2, "resistivity_times_mean_free_path_along_worst_axis_1e-16_ohm_m2": 14.0}, "structure": {"cell": {"a": 9.062, "b": 2.953, "c": 10.074, "beta": 100.52}, "sites": [["Ag", "4i", 0.2444, 0, 0.8725], ["Ag", "4i", 0.2513, 0, 0.3752], ["Ga", "2a", 0, 0, 0], ["Al", "2c", 0, 0, 0.5], ["Al", "4i", 0.4965, 0, 0.748]], "relaxed_in": "r²SCAN", "starting_structure": "a calculated one from the Alexandria database"}, "ground_state": {"method": "r²SCAN", "program": "dft", "energy_above_hull_meV_per_atom": 46, "magnetic_order": "none"}, "notes_on_the_results": {"notes": ["The plasma frequency is 8.15 eV at 4° from c, 7.75 along b and 6.30 at 4° from the normal to the bc plane, with a root mean square of 7.44. On their own k-mesh, these sums have 0.31 states per eV and atom at the Fermi level.", "The resistivity times λ is 8.20 × 10⁻¹⁶ Ω m² at 2° from c, 8.80 along b and 14.0 at 2° from the normal to the bc plane, with a harmonic mean of 9.78."]}, "run_times": {"this_property": ["r²SCAN single point with band energies, 18 runs (8 atoms, 400 k-points): from 8 s (bands at 320 k-points) to 26 s (bands at 1,218 k-points) on 16 vCPUs (AMD EPYC), summing to 5.8 min.", "BoltzTraP2, band interpolation and Boltzmann transport, 3 runs (8 atoms): from 12 s (6 bands, 148 irreducible k-points) to 14 s (7 bands, 414 irreducible k-points) on 4 vCPUs (Intel Xeon), summing to 39 s.", "BoltzTraP2, band interpolation and Boltzmann transport, 2 runs (8 atoms, 7 bands): 35 s (3,473 irreducible k-points) and 4.4 min (9,741 irreducible k-points) on 32 vCPUs.", "Together these used 4.3 vCPU-hours."]}}